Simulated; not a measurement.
{"formula": "Ba4SrGa5Sn", "space_group": "P-6m2", "property": "surface energy and work function", "of": {"face": "(1 0 -1 0)", "terminations": ["2 Ba, with 2 Ga at 0.78 Å beneath it as cut", "Ga, with Ba2Sn at 0.16 Å beneath it as cut"]}, "method": {"name": "r²SCAN on a slab", "program": "dft", "known_error": "In our r²SCAN tests, work functions were 0.2 eV too low on average and up to 0.7 (37 faces of 16 crystals), and five elements' mean surface energies within 21% of measurement; compounds' are untested."}, "notes": ["The surface stress is rough: in our test on one face of a metal, it went from 0.8 to 1.9 N/m with the mesh and the thickness.", "The cut breaks 15.5 Ba–Ga (3.44 to 3.69 Å), 6.2 Ba–Ba (3.70 Å), 6.2 Ba–Sn (4.09 Å), 3.1 Ba–Sr (4.09 Å), 3.1 Ga–Ga (2.71 Å) and 1.5 Sr–Sn (3.44 Å) bonds per nm², for the two new faces together.", "The slab's two sides differ, so its energy and stress are their means, and any pair of numbers is in the order of the terminations.", "The slab is bare and stoichiometric. A learned potential (PET-OMat) chose its cut and starting positions, from which r²SCAN relaxed it, with its middle held. A reconstruction may have been missed, and no other thickness was tried.", "The values leave out spin–orbit coupling."], "structure": {"cell": {"a": 5.958, "c": 10.861}, "sites": [["Ba", "2g", 0, 0, 0.3302], ["Ba", "2h", "1/3", "2/3", 0.204], ["Sr", "1e", "2/3", "1/3", 0], ["Ga", "2i", "2/3", "1/3", 0.3269], ["Ga", "3k", 0.485, 0.515, 0.5], ["Sn", "1a", 0, 0, 0]], "relaxed_in": "r²SCAN", "starting_structure": "a calculated one from the Open Quantum Materials Database", "slab": {"atoms": 22, "thickness_A": 10.3, "surface_cell": {"a": 5.96, "b": 10.86, "gamma": 90.0}}}, "values": {"mean_surface_energy_J_per_m2": 0.66, "work_function_eV": [2.39, 2.68], "mean_tensile_surface_stress_averaged_over_directions_N_per_m": 0.6, "outer_atoms_move_out_from_slab_middle_A": [{"Ba": 0.08}, {"Ga": -0.05}]}, "ground_state": {"method": "r²SCAN", "program": "dft", "energy_above_hull_meV_per_atom": 12, "magnetic_order": "none"}, "notes_on_the_results": {"notes": ["Another cut of this face gives 0.69 J/m², as the mean of its two sides."]}, "run_times": {"this_property": ["The learned potential PET-OMat, first guess at the structure, which DFT may not use (11 atoms): 7 s on 4 vCPUs (AMD EPYC).", "The learned potential PET-OMat, screening and relaxations of candidate slabs, 3 runs (at most 112 atoms): from 61 s (1 face) to 3.9 min (12 faces) on 16 vCPUs, summing to 6.6 min.", "r²SCAN relaxation in a fixed cell, 6 runs (cell with vacuum): from 18 s (11 atoms, 49 k-points, 4 steps) to 3.2 min (33 atoms, 21 k-points, 6 steps) on 16 vCPUs, summing to 7.3 min.", "r²SCAN single point, 2 runs (11 atoms): 54 s (100 k-points, cell with vacuum) and 70 s (600 k-points) on 4 vCPUs (Intel Xeon).", "r²SCAN single point, 8 runs: from 56 s (22 atoms, 50 k-points, cell with vacuum) to 3.2 min (33 atoms, 50 k-points, cell with vacuum) on 16 vCPUs, summing to 14 min.", "Together these used 7.6 vCPU-hours.", "These runs were for 6 cuts of its faces together."]}}